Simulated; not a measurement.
{"formula": "SrPd3Zn2", "space_group": "P6/mmm", "property": "Bader charges", "method": {"name": "r²SCAN, with Bader's analysis of the density", "program": "our DFT code", "known_error": "In our tests on over 100 crystals, our DFT code's and VASP's mean charges of an element differed by 0.01 e in the median, and by about 0.3 e at most, in perchlorates, where our DFT code's match a calculation with all the electrons."}, "notes": ["A Bader charge is not an oxidation state: in a salt it's usually smaller, and in an alloy it also counts how the atoms share the space.", "Our own script averages the atoms' charges, and gives any maximum of the density on a bond between two like atoms of a non-metal or metalloid to those atoms.", "Electrons between the atoms, as in an electride, count as an atom's unless the density has a maximum there."], "values": {"mean_charges_e": {"Sr": 1.41, "Pd": -0.63, "Zn": 0.24}, "mean_basin_volumes_Å3": {"Sr": 18.8, "Pd": 21.0, "Zn": 13.8}}, "structure": {"cell": {"a": 5.665, "c": 3.938}, "sites": [["Sr", "1a", 0, 0, 0], ["Pd", "3g", 0.5, 0, 0.5], ["Zn", "2c", "1/3", "2/3", 0]], "relaxed_in": "r²SCAN", "starting_structure": "a calculated one from the Alexandria database"}, "ground_state": {"method": "r²SCAN", "program": "our DFT code", "energy_above_hull_meV_per_atom": 0, "magnetic_order": "none"}, "run_times": {"this_property": ["Our DFT code, r²SCAN single point with Bader charges (6 atoms, 1,053 k-points): 17 s on 4 vCPUs (AMD EPYC)."]}}